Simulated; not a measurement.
{"formula": "Nb3W13", "space_group": "Amm2", "property": "electric field gradients and quadrupole couplings", "method": {"name": "r²SCAN", "program": "dft", "known_error": "In our tests on 74 crystals, 83 quadrupole couplings of various elements lay typically 10% from the measured ones, and within 25% four times in five, though small ones can be far off."}, "notes": ["The gradients are for atoms at rest. Vzz is the tensor's principal value of largest size. A coupling is the size of eQVzz/h, for the isotope's tabulated quadrupole moment Q (Stone, IAEA, INDC(NDS)-0833, 2021). A site's number counts its element's sites in the structure's order.", "Spin–orbit coupling is left out, which can move the gradients at and beside W. In our tests it moved some heavy elements' by next to nothing, and Bi's in Bi₂Se₃ by over half.", "We haven't compared a gradient at W1, W2, W3, W4, W5 and W7 with measurement, so the known error doesn't cover it."], "caution": "Some of these results are doubtful; see the notes after them.", "structure": {"cell": {"a": 6.379, "b": 9.028, "c": 9.018}, "sites": [["Nb", "2a", 0, 0, 0], ["Nb", "4c", 0.2509, 0, 0.2523], ["W", "2a", 0, 0, 0.5036], ["W", "2b", 0.5, 0, 0.5037], ["W", "2b", 0.5, 0, 0.9992], ["W", "4c", 0.251, 0, 0.7505], ["W", "4d", 0, 0.2476, 0.7517], ["W", "4e", 0.5, 0.2478, 0.7514], ["W", "8f", 0.251, 0.2489, 0.5014]], "relaxed_in": "r²SCAN", "starting_structure": "a calculated one from the Alexandria database"}, "values": {"sites": {"Nb1": {"Vzz_1e21_V_per_m2": 2.37, "asymmetry": 0.87, "Vzz_axis": "along c", "isotope": "93Nb", "quadrupole_coupling_size_MHz": 18.4, "highest_NQR_line_MHz": 2.86}, "Nb2": {"Vzz_1e21_V_per_m2": 2.52, "asymmetry": 0.86, "Vzz_axis": "at 14° to its shortest bond (to W)", "isotope": "93Nb", "quadrupole_coupling_size_MHz": 19.5, "highest_NQR_line_MHz": 3.05}, "W1": {"Vzz_1e21_V_per_m2": -4.8, "asymmetry": 0.3}, "W2": {"Vzz_1e21_V_per_m2": 4.11, "asymmetry": 0.8}, "W3": {"Vzz_1e21_V_per_m2": 7.02, "asymmetry": 0.8}, "W4": {"Vzz_1e21_V_per_m2": 4.11, "asymmetry": 0.33}, "W5": {"Vzz_1e21_V_per_m2": -7.37, "asymmetry": 0.16}, "W6": {"Vzz_1e21_V_per_m2": null}, "W7": {"Vzz_1e21_V_per_m2": -7.61, "asymmetry": 0.64}}}, "ground_state": {"method": "r²SCAN", "program": "dft", "energy_above_hull_meV_per_atom": 11, "magnetic_order": "none"}, "notes_on_the_results": {"notes": ["In 10²¹ V/m², Vzz comes out as +4.48 (asymmetry 0.64) at W6. That isn't given as a value, since it changes much with the k-points.", "At Nb1, a coarser mesh of k-points changes the gradient by 10%.", "At Nb2, a coarser mesh of k-points changes the gradient by 10%.", "By Löwdin's projections, Nb1's d orbitals hold 4.39 electrons, and dxy + dx²−y² − (dxz + dyz)/2 − dz² is −0.01, with z along the axis of Vzz; Nb2's d orbitals hold 4.38 electrons, and dxy + dx²−y² − (dxz + dyz)/2 − dz² is 0.00, with z along the axis of Vzz. These counts move charge from anions to cations, so they compare only between sites with like neighbours, and to about 0.03 electron. A positive imbalance makes Vzz more positive, but uneven p orbitals, which aren't counted, often outweigh it.", "At W1, W2, W3, W4, W5 and W7, a coarser mesh of k-points may change the gradient by up to a quarter, or by 0.04 × 10²¹ V/m² where it is small.", "Where the asymmetry is near 1, Vzz's sign and axis say little."]}, "run_times": {"this_property": ["r²SCAN single point with electric field gradients, 2 runs (16 atoms): 20 s (320 k-points) and 35 s (700 k-points) on 16 vCPUs.", "r²SCAN single point (16 atoms, 320 k-points): 23 s on 16 vCPUs (AMD EPYC).", "Together these used 21 vCPU-minutes."]}}